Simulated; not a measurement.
{"formula": "BaPbGeS4", "space_group": "P2_1/m", "property": "orbital make-up of the electronic states", "method": {"name": "r²SCAN+rVV10, with Löwdin's projections of the states", "program": "our DFT code", "known_error": "In our tests on 61 crystals, our DFT code and VASP agreed within 0.05 eV on a centre and 1 point on a share nine times in ten, but another choice of orbitals often changes a share by 10 to 60% of itself, and typically moves a centre by 0.1 eV, or by 0.3 for an early metal's d and 0.7 for a metal's p."}, "notes": ["Our DFT code projects the states on free atoms' orbitals, made orthogonal by Löwdin's method, and our own script averages over energy, so counts and shares are approximate.", "A shell's centre is the mean energy of the middle 80% of its filled states, over all its element's atoms, and its marks are the means around their 10% and 90% points. Its count includes its share of the bonds, so a formally empty shell has one too.", "Energies are from the valence-band top, and states are counted down to −17 eV. A shell may have gaps between its marks, so its centre is a mean and needn't be a level. Weight in a distant band can pull a mark far out, and the centre too.", "The shares of the highest filled and the lowest empty state are means over any states that are degenerate with them. Those within 0.3 eV can differ, since a flatter band nearby can outweigh that state.", "The rest of the states lies in shells that aren't named, such as most elements' outer s, or in no orbital, as between the atoms. Most metals' empty p shells aren't projected on, so their neighbours' counts and shares take in part of that weight.", "The empty d shell of Ba is projected on for the shares, and not for the counts.", "The d shell of Ba is wide enough to take in part of the neighbours' states, so its weight in the filled states can be too high.", "These states are calculated without spin–orbit coupling, which would split Ba 5p and Pb 6p.", "The remaining notes are on the crystal's structure and ground state.", "The gap in r²SCAN+rVV10 is typically 20 to 30% too narrow, by our tests.", "With spin–orbit coupling a gap in r²SCAN+rVV10 is usually too narrow, so it needn't be nearer the real one than the gap without."], "values": {"filled_shells": {"Ba 5p": {"electrons_per_atom": 6.0, "centre_eV": -12.08, "lower_mark_eV": -12.8, "upper_mark_eV": -11.3}, "Pb 6s": {"electrons_per_atom": 2.0, "centre_eV": -6.44, "lower_mark_eV": -8.1, "upper_mark_eV": -0.8}, "Pb 6p": {"electrons_per_atom": 1.4, "centre_eV": null, "lower_mark_eV": null, "upper_mark_eV": -1.1}, "Ge 4s": {"electrons_per_atom": 1.2, "centre_eV": -9.92, "lower_mark_eV": -13.9, "upper_mark_eV": -6.3}, "Ge 4p": {"electrons_per_atom": 2.2, "centre_eV": null, "lower_mark_eV": null, "upper_mark_eV": -2.7}, "S 3p": {"electrons_per_atom": 4.8, "centre_eV": -1.78, "lower_mark_eV": -4.8, "upper_mark_eV": -0.4}}, "shares_within_0.3_eV_of_the_valence_band_top_percent": {"S 3p": 85, "Pb 6s": 8, "Ba 5d": 3, "Pb 6p": 1, "the rest": 2}, "shares_within_0.3_eV_of_the_conduction_band_bottom_percent": {"Pb 6p": 34, "S 3p": 24, "Ge 4s": 20, "Ba 5d": 9, "Ge 4p": 3, "the rest": 11}, "shares_of_the_highest_filled_state_percent": {"S 3p": 97, "Ba 5d": 1, "Pb 6p": 1, "the rest": 2}, "shares_of_the_lowest_empty_state_percent": {"Pb 6p": 37, "S 3p": 22, "Ge 4s": 18, "Ba 5d": 7, "Ge 4p": 4, "the rest": 12}}, "structure": {"cell": {"a": 6.718, "b": 6.726, "c": 8.548, "beta": 108.72}, "sites": [["Ba", "2e", 0.2212, 0.25, 0.431], ["Pb", "2e", 0.27, 0.25, 0.9581], ["Ge", "2e", 0.7146, 0.25, 0.804], ["S", "2e", 0.9061, 0.25, 0.0677], ["S", "2e", 0.9117, 0.25, 0.6397], ["S", "4f", 0.4979, 0.0076, 0.2521]], "relaxed_in": "r²SCAN+rVV10", "starting_structure": "a calculated one from the Alexandria database"}, "ground_state": {"method": "r²SCAN+rVV10", "program": "our DFT code", "energy_above_hull_meV_per_atom": 0, "magnetic_order": "none"}, "notes_on_the_results": {"notes": ["Part of Pb 6p lies far down, among the s bands, which pull its lower mark down to −12.3 eV, and can pull its centre too, which comes out at −3.36 eV, so neither is given as a value.", "Part of Ge 4p lies far down, among the s bands, which pull its lower mark down to −12.4 eV, and can pull its centre too, which comes out at −6.32 eV, so neither is given as a value.", "The highest energy at which Ba 5p holds most of the states is −11.99 eV, with no empty range between that and the next filled states."]}, "run_times": {"this_property": ["Our DFT code, r²SCAN+rVV10 single point with density of states, 2 runs (14 atoms, 48 k-points, 567-point k-mesh for the density of states): 57 to 71 s each on 16 vCPUs (Intel Xeon).", "Of these, the runs added for the analysis of the shells (methods run: r²SCAN+rVV10) used 19 vCPU-minutes.", "Of these, the runs added for the analysis of the band edges (methods run: r²SCAN+rVV10) used 15 vCPU-minutes.", "A calculation may also rest on runs that weren't added for it."]}}